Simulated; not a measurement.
{"formula": "Ba2Fe2Ge2N", "space_group": "C2/m", "property": "relaxed structure and formation energy", "method": {"name": "r²SCAN", "program": "dft", "known_error": "On magnetic metals in our tests, it missed measured formation enthalpies by 0.08 eV per atom and volumes by 2% on average. Its competing phases and elements may have used any of our builds. Put on one zero, their energies agreed within 0.13 meV per atom in nine of ten, but about one magnetic run in fifty ended in another state."}, "notes": ["The hull is built from a list of measured and predicted phases of these elements, in the same method. Most of those were relaxed by a learned potential and then loosely by DFT, which in a few left the potential's cell as it was.", "In our tests the cohesive energies of 22 transition metals missed by 0.4 eV per atom on average, and a compound carries its elements' errors in proportion.", "The states at the Fermi level are averaged over about 0.1 eV.", "Our list of phases has no other structure of this formula, so none was compared.", "r²SCAN can give a metal moments that are too large, or that the real one lacks, and can choose the wrong order."], "values": {"formation_energy_eV_per_atom": -0.513, "energy_above_hull_meV_per_atom": 7, "cohesive_energy_eV_per_atom": 4.22, "band_gap_eV": 0.0, "states_at_fermi_level_per_eV_per_atom": 0.4, "unenhanced_sommerfeld_coefficient_mJ_per_K2_per_mol_of_atoms": 0.94, "density_g_per_cm3": 5.78, "volume_Å3_per_atom": 22.38, "magnetic_order": "antiferromagnetic", "kind_of_order_is_decided_in_this_method": true, "net_moment_μB_per_formula_unit": 0.0, "dimensions_of_bonding": 3, "is_polar": false, "nearest_neighbours_Å": {"Fe–N": 1.8, "Fe–Ge": 2.42, "Ba–N": 2.92}, "neighbours": {"Ba": "2 N at 2.92 Å (93° apart), 6 Ge at 3.27 to 3.78 Å and 4 Fe (2 at 3.32 and 2 at 3.55 Å) [1 more Fe at 3.74 Å]", "Fe": "1 N at 1.80 Å, 3 Ge (1 at 2.42 and 2 at 2.46 Å), 2 Fe at 3.30 Å and 4 Ba (2 at 3.32 and 2 at 3.55 Å)", "Ge": "3 Fe (1 at 2.42 and 2 at 2.46 Å), 6 Ba at 3.27 to 3.78 Å and 2 Ge at 3.60 Å", "N": "2 Fe at 1.80 Å (180° apart) and 4 Ba at 2.92 Å [NFe₂Ba₄ octahedron, angles 86 to 94°]"}, "shortest_distances_of_other_pairs_Å": {"Ba–Ba": 3.86}, "lowest_mixture_of_other_formulas": [{"formula": "BaGe2", "space_group": "Pnma", "share_of_atoms": 0.357, "formation_energy_eV_per_atom": -0.631, "structure_is_from": "the Materials Project"}, {"formula": "Ba3FeN3", "space_group": "P6_3/m", "share_of_atoms": 0.333, "formation_energy_eV_per_atom": -0.741, "structure_is_from": "the Materials Project"}, {"formula": "Fe15Ge", "space_group": "Cmmm", "share_of_atoms": 0.254, "formation_energy_eV_per_atom": -0.034, "structure_is_by_analogy": true}, {"formula": "Ba3Ge4", "space_group": "P4_2/mnm", "share_of_atoms": 0.056, "formation_energy_eV_per_atom": -0.687, "structure_is_from": "the Materials Project"}], "energy_above_that_mixture_meV_per_atom": 7}, "structure": {"cell": {"a": 11.762, "b": 4.239, "c": 7.626, "beta": 124.5}, "sites": [["Ba", "4i", 0.4481, 0, 0.6988], ["Fe", "4i", 0.1741, 0, 0.0688], ["Ge", "4i", 0.202, 0, 0.7776], ["N", "2a", 0, 0, 0]], "relaxed_in": "r²SCAN", "before_relaxation": {"source": "a guess, made by putting other elements into a structure that a learned potential had relaxed, and scaling its cell", "space_group": "C2/m", "cell": {"a": 11.666, "b": 4.243, "c": 7.603, "beta": 126.3}, "sites": [["Ba", "4i", 0.4441, 0, 0.7008], ["Fe", "4i", 0.1786, 0, 0.0717], ["Ge", "4i", 0.19, 0, 0.7561], ["N", "2a", 0, 0, 0]]}}, "notes_on_the_results": {"notes": ["DFT reaches this structure both by itself and after a learned potential has taken the relaxation's first steps. No distortion of lower symmetry was looked for, except any that an order of spins or orbitals brings, so the crystal may be unstable against one.", "The strongest bonds, judged by their lengths, form a three-dimensional network, which would be layers without the Ba–Ge bonds of 3.68 Å or more.", "The formation energy is relative to bcc Ba, ferromagnetic bcc Fe, diamond Ge and N₂ molecules.", "The Ba₃Ge₄ in the mixture lies 2 meV per atom below a measured form, which is in space group Cmmm (COD 1537183)."]}, "run_times": {"relaxation_and_ground_state": ["The learned potential PET-OMat, first guess at the structure, which DFT may not use (7 atoms): 9 s on 4 vCPUs (AMD EPYC).", "r²SCAN single point, 3 runs (7 atoms): from 12 s (288 k-points, light settings) to 16 s (72 k-points, spin-polarised) on 4 vCPUs (AMD EPYC), summing to 43 s.", "r²SCAN single point, 26 runs (spin-polarised): from 8 s (14 atoms, 144 k-points, light settings) to 26 s (7 atoms, 640 k-points) on 16 vCPUs (AMD EPYC), summing to 6.4 min.", "r²SCAN relaxation, 5 runs: from 12 s (7 atoms, 240 k-points, 6 steps) to 30 s (7 atoms, 288 k-points, spin-polarised, 8 steps) on 16 vCPUs (AMD EPYC), summing to 1.7 min.", "r²SCAN single point with band energies (14 atoms, 320 k-points, bands at 232 k-points, spin-polarised): 56 s on 16 vCPUs (AMD EPYC).", "Together these used 2.5 vCPU-hours."]}}